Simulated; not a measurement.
{"formula": "BaPbF6", "space_group": "R-3", "property": "point defect", "of": {"defect": "Ba vacancy"}, "method": {"name": "r²SCAN supercell at one k-point, searched from several starting structures in PBEsol, corrected for its size, and set against HSE06's band edges", "program": "VASP 6.6.1, with our DFT code for the band edges and the permittivity, and pydefect 0.10.1 for the correction"}, "notes": ["Charges from +2 to −2 were calculated, in a supercell of 64 atoms whose images lie 10.0 Å apart. There, at one mean-value k-point, away from Γ, VASP relaxed 22 defect structures with PBEsol, and then, with r²SCAN, the best at each charge that the defect held. A relaxation stops, often at its first step in the second functional, once it is predicted to gain under 4 meV more in the first or 8 meV in the second, and that gain is counted. One that runs out of steps may have up to 50 meV left. The size correction (after Kumagai and Oba) uses a static permittivity of 9.2 to 9.9 by axis.", "Only the nearest neighbours are listed, so longer bonds may be left out.", "The remaining notes are on the crystal's structure and ground state.", "The gap of a halide in r²SCAN is typically 25 to 35% too narrow, by our tests."], "caution": "Some of these results are doubtful; see the notes after them.", "values": {"stable_charges": null, "transition_levels": null, "formation_energy_with_fermi_level_at_valence_band_top_eV": null, "formation_energy_with_fermi_level_in_mid_gap_eV": null}, "structure": {"cell": {"a": 7.449, "c": 7.517}, "sites": [["Ba", "3a", 0, 0, 0], ["Pb", "3b", 0, 0, 0.5], ["F", "18f", 0.059, 0.2379, 0.6768]], "relaxed_in": "r²SCAN", "starting_structure": "a calculated one from the Materials Cloud three-dimensional crystals database, as copied in the data set Massive Atomic Diversity"}, "ground_state": {"method": "r²SCAN", "program": "our DFT code", "energy_above_hull_meV_per_atom": 0, "magnetic_order": "none"}, "notes_on_the_results": {"notes": ["The band edges are HSE06's, by our DFT code, 5.4 eV apart. Aligned by the mean electrostatic potential, HSE06's valence-band top lies 0.98 eV below r²SCAN's, and its conduction-band bottom 0.37 eV above r²SCAN's, whose gap is 4.01 eV with the supercell's settings. These values leave out spin–orbit coupling, which widens the ground state's gap by 0.02 eV. Unless it is said below, a deep level stays put while those edges move, so its depth changes by that edge's shift.", "The defect's levels aren't settled, since at a charge of +2 the whole cell rearranged. Started from the same rearrangement, the perfect supercell gains nothing that matters in PBEsol, so the rearrangement is the defect's own, and reaches too far for this cell.", "The study goes on without counting those runs of the defect, so none of the numbers below is settled. As the Fermi level rises through the gap, the defect's charge goes from 0 to −1, then −2. (0/−1) isn't settled: it comes out 0.57 eV above the valence-band top and 4.80 eV below the conduction-band bottom, but would move towards the trapped hole's level by as much as that one is too deep. The crossing (0/−2) doesn't depend on that, and lies 1.46 eV above the valence-band top. (−1/−2) lies 2.36 eV above the valence-band top and 3.01 eV below the conduction-band bottom: its hole traps itself on a pair of F that were 2.71 Å apart. That comes from the closed shell's own orbital, counted from the band edge, which avoids the self-interaction that spreads such a carrier. This level moves with that edge, so HSE06's shift is no part of its depth.", "At a charge of −2, its 12 nearest F (at first 2.80 to 2.91 Å away) move about 0.15 Å outwards. At a charge of 0, one F atom nearby moves 2.3 Å, into the empty site, and then has 1 F at 1.45 Å, while 2 other F atoms move 2.2 to 2.3 Å towards the site. At a charge of −1 the defect has the trapped hole. It is shared by two F, which close from 2.71 to 2.03 Å and hold 58% and 41% of its orbital.", "Formation energy, not settled: 2.23 eV with the Fermi level in mid-gap (4.67 eV at the valence-band top and −3.13 eV at the conduction-band bottom), under the conditions of growth that favour the defect most, with a chemical potential, counted from the element at 0 K, of −11.19 eV for Ba, in equilibrium with F₂ gas at 1000 K and 1 bar and solid PbF₃ from our own calculations. Under the conditions that favour it least, it costs 1.22 eV more. Where the energy is below zero, the defect would form until it had moved the Fermi level.", "At a charge of −1 the defect can capture an electron from the conduction-band bottom, which frees 3.01 eV. Its luminescence isn't settled, since its levels aren't, so these numbers are only for information. The atoms then move, by 7.5 amu^½ Å in mass-weighted distance, and give 2.47 eV to phonons, so the emission peaks at 0.54 eV. Of that relaxation, 0.51 eV is the correction for the cell's size, mostly for the ions' polarisation beyond it. The motion and its forces are only those within the cell. By the forces that set off that motion, the phonons' mean energy is 45 meV, and so the Huang–Rhys factor is 55. That makes the band 0.78 eV wide at half its height in the cold, and 0.94 eV at 300 K. The two states' parabolas cross 0.03 eV up, which is the classical barrier to capture without light. Any error in HSE06's gap passes into these energies.", "At a charge of +2 and 0 at least one starting structure didn't settle, or rearranged the whole cell, and is left out. At a charge of 0 or above, the vacancy's holes can bond the anions around it in many ways. So further starting structures brought those anions together, or moved one towards the empty site. The most promising new structures, if any, were also relaxed in r²SCAN, and count where it finds them clearly lower. A still lower one isn't ruled out. At a charge of +1, r²SCAN's own state would be stable. It is left out, since this method can't put a further hole's energy on the same footing as the trapped first one's, so the defect may well turn positive.", "These further numbers aren't settled. A state at a charge of +2 isn't counted, since the whole cell rearranged. If it is counted, then by r²SCAN's own states, at +2, +1, 0 and −2, without the trapped one, (+2/0) lies 1.15 eV above the valence-band top."], "on_the_method": {"known_error": "This sort of defect wasn't checked systematically, but donors' levels deeper than 0.1 eV were 0.4 eV from measured ones on average, and anion vacancies' 0.6 eV; formation energies were 0.5 eV off for Schottky and Frenkel pairs, nearly all in halides, and a like calculation of neutral oxygen vacancies was 0.8 eV off."}}, "run_times": {"this_property": ["Our DFT code, r²SCAN single point (8 atoms, 81 k-points): 6 s on 4 vCPUs (AMD EPYC).", "Our DFT code, HSE06 single point with band energies (8 atoms, 54 k-points, bands at 2 k-points): 19 s on 16 vCPUs (AMD EPYC).", "Our DFT code, r²SCAN single point with band energies (8 atoms, 160 k-points, bands at 4 k-points): 8 s on 4 vCPUs (AMD EPYC).", "Our DFT code, r²SCAN DFPT Γ-point phonons, permittivity and Born charges with their ground state (8 atoms, 81 k-points, further k-points of its own for the field's response): 16 s on 16 vCPUs (AMD EPYC).", "pydefect, finite-size charge corrections, 23 runs: 2 to 4 s each on 4 vCPUs, summing to 56 s.", "Its runs, timed or not, include those on the perfect crystal, and any on an element, but not those behind its hull of competing phases."]}}